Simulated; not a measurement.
{"formula": "ScV2O4", "space_group": "I4_1/amd", "property": "magnetic ground state among collinear orders", "method": {"name": "r²SCAN+U (U = 1 eV on V)", "program": "dft", "known_error": "On oxides and halides with a U in our tests, it told rightly whether a magnet has a net moment or is an antiferromagnet in 158 of 184, missed measured ordered moments by 0.3 μB on average, and gave an order to 10 of 11 that really have none. Its competing phases and elements may have used one too. Put on one zero, their energies agreed within 0.13 meV per atom in nine of ten, but about one magnetic run in fifty ended in another state."}, "notes": ["The moments are spins alone, and a site's is that within a sphere whose radius is about 0.4 of its atom's shortest bond."], "caution": "Some of these results are doubtful; see the notes after them.", "values": {"magnetic_order": "antiferromagnetic", "kind_of_order_is_decided_in_this_method": true, "net_moment_μB_per_formula_unit": 0.0, "site_moments_μB": {"V": [1.85, -1.85]}, "list_of_orders": [{"order": "the ground state's order (spins opposed in none of the V–V pairs at 2.99 Å and all at 3.08 Å)", "energy_meV_per_magnetic_atom": -82}, {"order": "spins opposed in half of the V–V pairs at 2.99 Å and 3/4 at 3.08 Å", "energy_meV_per_magnetic_atom": -49}, {"order": "spins opposed in none of the V–V pairs at 2.99 Å and half at 3.08 Å", "energy_meV_per_magnetic_atom": -43}, {"order": "spins opposed in all of the V–V pairs at 2.99 Å and half at 3.08 Å", "energy_meV_per_magnetic_atom": -31}, {"order": "parallel spins", "energy_meV_per_magnetic_atom": 0}]}, "structure": {"origin_choice": 2, "cell": {"a": 5.995, "c": 8.836}, "sites": [["Sc", "4a", 0, 0.75, 0.125], ["V", "8d", 0, 0, 0.5], ["O", "16h", 0, 0.0131, 0.2615]], "relaxed_in": "r²SCAN+U (U = 1 eV on V)", "starting_structure": "a calculated one from the Open Quantum Materials Database"}, "ground_state": {"method": "r²SCAN+U", "program": "dft", "energy_above_hull_meV_per_atom": 27}, "notes_on_the_results": {"notes": ["By their coarse meshes of k-points, the list's energies can be several meV off.", "Spins are parallel out to 3.00 Å, and opposed in all of the V–V pairs at 3.06 Å. The spins form alternating (001) layers, 2.2 Å apart.", "This is the lowest state found from nine collinear starts. The list's distances and energies, per V, are from rougher runs with fewer k-points, on the structure relaxed from parallel spins. With the two compared states relaxed and with the full k-points, this state lies 87 meV per V below parallel spins. The list leaves out further states, from −8.3 up.", "The electrons with a U may settle in several states, and this is the lowest that a search found in this cell.", "The crystal comes out as a metal with its U, which suits insulators: a U favours moments, and an order of charges or orbitals that would open a gap can be missed."]}}